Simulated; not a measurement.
{"material": "amorphous Ca₀.₉Mg₀.₁O₁ on Ga₂AsSb", "family": "amorphous insulators on silicon, germanium and other cubic channels", "design": {"channel": "Ga2AsSb", "host": "Ca", "guest": "Mg", "share": 0.1, "nitrogen": 0}, "what": "band alignment of amorphous Ca₀.₉Mg₀.₁O₁ and Ga₂AsSb(001), as the mean of 10 stacks", "method": "A stack is periodic, with two abrupt interfaces on Ga₂AsSb(001), and has no native oxide, interlayer, hydrogen or fixed charge. Both of the channel's faces end in Ga. The insulator has just enough extra anions to take the electrons of the faces' cut bonds. The channel is an unstrained, ordered cell of eight atoms, and not a random alloy. The insulator was melted and quenched between the faces by the learned potential PET-MAD, with every mass set to 25 u, under restraints that keep the channel whole, its back bonds free of anions, the anions apart and the film unpolarised. Then r²SCAN relaxed it for up to about eight steps at one k-point, with the channel's inner planes held, and lined up the two sides by the potentials at their atoms. The insulator's edges are medians over 6 cells of the glass alone, which PET-MAD quenched and r²SCAN relaxed. They are from PBE0 with 1/ε∞ of exact exchange, in one snapshot of PET-MAD's zero-point and 300 K vibrations. The channel's edges are HSE06's at r²SCAN's lattice, with the valence edge raised as spin–orbit coupling raises r²SCAN's. The code is our DFT code, but for the channel's lattice and spin–orbit shift and the glass's ε∞, which are VASP's. The optical permittivity is from r²SCAN in VASP.", "check_against_measurements": {"summary": "This method failed its check, against internal photoemission from one group on 12 channels and photoemission from seven groups on silicon. Between channels, a change in the insulator's conduction edge over the channel's valence edge was 0.68 eV off (root mean square), where 0.5 was allowed and predicting no change gives 0.70. A change of insulator was 0.69 eV off for electrons, against 0.64, and 0.87 for holes, against 0.92. Without silica, both were about twice as far off as predicting no change. Against internal photoemission, the conduction edges of insulators other than silica lay 0.5 eV too low on silicon, on average, and 0.5 eV too high on germanium. Barriers for holes were 0.7 eV too high on average, and Al₂O₃'s and HfO₂'s on silicon 0.9 to 2.3 eV too high. Nine of the alloy channels weren't compared, SiGe among them. The channel's gap, which the barrier for electrons subtracts, is unchecked, as are the density, the permittivity and the bonds.", "properties": {}}, "caveats": ["The potential feels no long-range field, and it sets where the ions near the interface end up, and so the interface's dipole. Melting eight pairs again in r²SCAN moved their mean barriers by up to 0.7 eV, and the standard errors leave that out.", "A stack has a gap if r²SCAN gives it over 0.3 eV at its one k-point. The others are averaged in, and the mean is unsound if they are the majority.", "By our own rule, a cell is partly crystallised if its cations' strongest Bragg peak is over half a perfect crystal's. Glassy ones have 0.15 to 0.4 of it, and some lie between.", "The hybrid's gaps of these glasses can miss those of real films by about 2 eV either way. Silica's is 9.9 eV against a measured 8.9 (Afanas'ev and Stesmans, 2000)."], "percent_of_stacks_with_a_gap": 100.0, "channel_gap_ev": 0.405, "values": {"electron_barrier_ev": 1.734, "hole_barrier_ev": 2.673, "insulator_gap_ev": 4.812}, "standard_errors_of_sampling": {"electron_barrier_ev": 0.142, "hole_barrier_ev": 0.12, "insulator_gap_ev": 0.076}, "standard_deviation_between_stacks_ev": 0.352, "with_the_glass_edges_from": {"r2scan": {"electron_barrier_ev": 1.087, "hole_barrier_ev": 1.348}, "hse06": {"electron_barrier_ev": 1.298, "hole_barrier_ev": 2.061}, "dielectric_dependent_pbe0_at_rest": {"electron_barrier_ev": 1.778, "hole_barrier_ev": 2.815}}, "partly_crystallised_but_counted_with_the_rest": {"stacks": "0 of 10", "cells_of_the_glass": "0 of 6"}, "definitions": "The barrier for holes is the channel's valence edge less the insulator's, and that for electrons is the insulator's conduction edge less the channel's. By our own rule, the glass's valence edge passes over one filled level for every 20 anions, which in oxides usually puts it 0.2 to 0.7 eV under the highest, and with nitrogen can put it further. Its conduction edge passes over up to as many empty levels that are spread over fewer than ten atoms.", "run_times": ["r²SCAN and HSE06 on the channel's crystal in our DFT code (8 atoms): 91 s on 16 vCPUs (AMD EPYC).", "melt, quench and vibrations of the glass with PET-MAD, 6 runs (114 atoms): 2,491 to 3,576 s each on 4 vCPUs (AMD EPYC).", "r²SCAN relaxation of the glass in our DFT code, 6 runs (114 atoms): 143 to 1,750 s each on 16 vCPUs (AMD EPYC, Intel Xeon).", "levels of the glass in our DFT code, once with HSE06 and twice with dielectric-dependent PBE0, 6 runs (114 atoms): 460 to 734 s each on 16 vCPUs (AMD EPYC, Intel Xeon).", "melt and quench of the insulator on the channel with PET-MAD, 10 runs (258 atoms): 601 to 1,507 s each on 16 vCPUs (AMD EPYC, Intel Xeon).", "r²SCAN relaxation of the stack in our DFT code, 10 runs (258 atoms): 373 to 767 s each on 16 vCPUs (AMD EPYC, Intel Xeon)."]}